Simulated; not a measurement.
{"formula": "Pd3Ag", "space_group": "Imm2", "property": "magnetic ground state among collinear orders", "method": {"name": "r²SCAN", "program": "dft", "known_error": "On metals with no moment on V to Ni or in an f shell in our tests, it told rightly whether a magnet has a net moment or is an antiferromagnet in 4 of 7, gave moments to 7 of 18 that have no magnetic order, and made weak magnets' moments several times too large. Its competing phases and elements may have used any of our builds. Put on one zero, their energies agreed within 0.13 meV per atom in nine of ten, but about one magnetic run in fifty ended in another state."}, "notes": ["The moments are spins alone, and a site's is that within a sphere whose radius is about 0.4 of its atom's shortest bond.", "A label such as Pd1 counts that element's sites, in the structure's order."], "caution": "Some of these results are doubtful; see the notes after them.", "values": {"magnetic_order": "ferromagnetic", "kind_of_order_is_decided_in_this_method": false, "net_moment_μB_per_formula_unit": 0.67, "magnetisation_T": 0.13, "site_moments_μB": {"Pd1": 0.22, "Pd2": 0.24}, "spin_polarisation_at_fermi_level_percent": -43, "list_of_orders": [{"order": "parallel spins", "energy_meV_per_magnetic_atom": 0}, {"order": "no moments", "energy_meV_per_magnetic_atom": 2.4}]}, "structure": {"cell": {"a": 2.769, "b": 9.205, "c": 4.866}, "sites": [["Pd", "2a", 0, 0, 0], ["Pd", "4d", 0, 0.2526, 0.3223], ["Ag", "2b", 0, 0.5, 0.9967]], "relaxed_in": "r²SCAN", "starting_structure": "a calculated one from the Alexandria database"}, "ground_state": {"method": "r²SCAN", "program": "dft", "energy_above_hull_meV_per_atom": 26}, "notes_on_the_results": {"notes": ["By their coarse meshes of k-points, the list's energies can be several meV off.", "The polarisation is averaged over about 0.1 eV, and is negative since it favours the minority spin.", "Another structure of this formula, one built by analogy with a form of Pd₃Au, in space group Pm-3m, lies 16 meV per atom below the crystal.", "The magnetic order is undecided, since the lowest states are too close to rank with confidence. One of them has no moments, and the values are for another. DFT often gives a metal weak moments that the real one lacks, so this one's may not be real.", "This is the lowest state found from seven collinear starts. The list's distances and energies, per Pd, are from rougher runs with fewer k-points, on the structure relaxed from parallel spins. With the two compared states relaxed and with the full k-points, the best other state lies 2.5 meV per Pd higher."]}}